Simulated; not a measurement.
{"material": "amorphous SiO₂/largely crystalline HfO₂ with an oxide layer of 75% Eu and 25% Ga", "family": "dipole layers between amorphous silica and largely crystalline hafnia", "design": {"dopant": "Ga", "codopant": "Eu", "share": 75}, "added_cations_1e14_per_cm2": {"Eu": 5.44, "Ga": 1.81}, "method": "Learned potentials made this structure. NEP89 quenched the two films, and PET-MAD relaxed them, and then, with every mass set to 25 u, melted the middle of the stack at 5000 K, held it at 3200 K for 4.5 ps, cooled it to 1400 K in 9 ps and then to 100 K, and relaxed it. r²SCAN in VASP at 420 eV (PAW, Γ point, dipole correction) then relaxed it for up to 12 steps, towards 0.12 eV/Å. Atoms tagged 0 stayed where the potentials put them, and those tagged 2 moved as one body. A threshold shift is the vacuum step of a blank, which is the same stack with a layer of HfO₂, less this stack's. The learned potential is poor for open 4f shells, so it melted Y in place of Eu, and only the DFT relaxation tells the two apart. There Eu is trivalent, with its 4f electrons held in the core, so their levels are left out of the gap. Our DFT code has no PAW file of Eu, Gd or Yb with 4f in the core, so VASP calculated these cells. The undoped ones are our DFT code's.", "check_against_measurements": "This method missed its check: for six elements, differences between mean shifts were 0.32 V off, where 0.25 was allowed and predicting no change gives 0.44. That supports a large change's direction, and not its size. The other quantities are unchecked. No measured shift was compared for Eu. No measured shift was compared for Ga.", "limits": "There is no silicon channel, gate metal or fixed charge, and the layer was put at the interface by hand. The potentials have no explicit long-range electrostatics. PET-MAD's energies favour large dipoles more than r²SCAN's do, so it probably exaggerates differences between layers. The slab's free faces can set its gap. The melt's height is fixed by an assumed volume for each oxide, which the added thickness mostly repeats.", "note": "This is one small glass. Its step scatters from glass to glass by 0.6 to 1.2 V, depending on the layer, so only the mean of many is a prediction. A state's shares are of its weight inside VASP's PAW spheres, and another division would give other shares.", "zero_of_the_shifts": "The blank only adds HfO₂ to HfO₂, which should shift nothing, yet its vacuum step lies 0.26 ± 0.05 V from that of the stack with no layer, for an unknown cause. So the zero of these shifts is unsure by about that much, and those from the blank were mostly more negative than the measured ones.", "threshold_shift_of_all_cells_V": {"mean": -0.338, "standard_error": 0.074, "cells": 128, "mean_from_the_stack_with_no_layer": -0.073}, "r2SCAN": {"vacuum_step_hafnia_less_silica_eV": -0.967, "slab_gap_eV": 4.348, "highest_filled_state_shares": {"O": 0.83, "Si": 0.0, "Hf": 0.04, "Eu": 0.13, "Ga": 0.0}, "lowest_empty_state_shares": {"O": 0.13, "Si": 0.0, "Hf": 0.85, "Eu": 0.01, "Ga": 0.01}, "threshold_shift_V": -0.422, "largest_force_left_eV_per_angstrom": 0.233, "dopants": {"Eu": {"effective_coordination_number": 5.37, "oxygen_bond_angstrom": 2.3, "share_of_its_oxygens_on_Si": 0.29, "share_of_its_oxygens_on_Hf": 0.75}, "Ga": {"effective_coordination_number": 3.99, "oxygen_bond_angstrom": 1.856, "share_of_its_oxygens_on_Si": 0.38, "share_of_its_oxygens_on_Hf": 0.62}}, "Si_O_Si_bridges": 43, "oxygens_on_one_Si": 10, "O_O_bonds": 0}, "structure_from_the_learned_potentials": {"cell_angstrom": [10.5, 10.5, 29.0], "elements": "O O O Si O O Si Si O O O O O O Si O O Si Si O O O Si O O Si Si Si Si O O O Si Si O O O O O O O O O Si O Si O O O O O O Si Si Si O Si O Si O Si O O Si O Si Si O O O O O O O Hf O O O Hf O O O Hf O O O O Hf Hf Hf O Hf Hf Hf O Hf Hf O Hf O Hf Hf O O O Hf Hf O O O O O Hf O O O Hf O O O Hf Hf O Hf O Hf Hf O O O O O O O O O Hf O O O O O O O O O O Eu O O O O O Eu O Ga Ga Eu Eu Eu O O Eu O", "tags": "00101011101100111000011000001111010101111000110011001100011111110000110021212221121112122211212111211121221221111212221222212111111222112222121211111111111111111111", "positions_angstrom": [[1.993, 1.491, 8.808], [4.124, 2.274, 7.411], [4.192, 10.336, 11.605], [9.264, 4.665, 5.887], [0.595, 8.484, 9.786], [5.684, 2.677, 5.38], [6.142, 10.042, 8.766], [4.046, 3.53, 11.314], [8.955, 10.031, 10.72], [8.797, 4.752, 7.442], [10.131, 6.805, 12.11], [0.562, 5.82, 9.662], [2.145, 7.383, 7.871], [10.11, 0.345, 8.564], [6.529, 5.05, 10.72], [2.049, 5.898, 11.614], [3.37, 3.378, 9.835], [0.971, 0.713, 7.801], [4.201, 2.12, 5.805], [4.209, 0.537, 5.443], [8.827, 8.846, 5.897], [4.991, 2.285, 11.664], [10.422, 9.975, 9.978], [0.707, 1.694, 6.518], [6.186, 9.282, 5.876], [2.077, 8.446, 6.639], [9.853, 7.606, 6.206], [4.667, 9.713, 6.264], [5.455, 0.798, 11.272], [6.348, 8.322, 12.616], [7.666, 4.284, 11.596], [6.667, 4.596, 9.163], [0.854, 7.152, 8.836], [8.988, 3.454, 11.146], [7.365, 2.613, 7.511], [5.041, 4.795, 11.269], [4.688, 10.034, 7.853], [4.229, 7.415, 11.484], [3.084, 6.238, 13.819], [2.07, 8.409, 12.63], [8.278, 7.518, 14.365], [10.065, 7.369, 7.833], [2.804, 2.816, 5.232], [7.881, 3.848, 8.428], [5.948, 0.856, 9.702], [8.462, 0.442, 11.995], [1.689, 9.894, 7.243], [1.978, 3.761, 7.509], [10.364, 4.202, 11.594], [6.726, 6.623, 10.778], [3.549, 8.567, 5.963], [7.71, 10.076, 7.9], [6.763, 8.14, 14.175], [2.723, 4.544, 14.005], [2.926, 2.761, 8.378], [8.186, 3.61, 5.214], [1.425, 3.113, 6.124], [5.991, 8.836, 9.882], [0.448, 5.726, 11.299], [9.287, 10.406, 13.262], [5.778, 7.864, 11.179], [1.011, 0.187, 10.929], [9.055, 2.014, 11.91], [2.903, 7.06, 12.339], [9.304, 6.249, 5.47], [7.235, 2.443, 5.888], [7.643, 9.903, 6.289], [7.726, 0.898, 5.598], [8.886, 3.242, 9.558], [3.106, 3.718, 12.648], [0.268, 4.088, 5.554], [0.856, 7.983, 5.655], [8.408, 4.868, 23.734], [9.101, 4.716, 16.034], [1.864, 3.115, 23.358], [1.675, 0.392, 13.544], [8.406, 1.368, 23.729], [0.392, 10.116, 21.972], [9.779, 8.365, 22.259], [4.607, 3.305, 18.294], [6.849, 0.497, 12.081], [0.39, 3.117, 21.97], [8.598, 6.476, 19.598], [1.745, 8.125, 19.244], [4.303, 6.451, 17.858], [3.115, 10.123, 21.774], [9.284, 8.284, 20.17], [1.864, 10.116, 23.36], [1.865, 6.614, 23.353], [7.115, 6.616, 23.361], [5.942, 2.007, 16.311], [2.961, 3.211, 19.526], [4.531, 8.368, 22.256], [3.105, 10.113, 19.457], [3.159, 8.368, 23.726], [8.582, 10.068, 19.588], [0.647, 8.27, 17.522], [7.074, 6.808, 18.332], [7.111, 3.115, 23.358], [1.3, 4.076, 14.582], [5.777, 5.116, 18.562], [2.05, 10.277, 15.426], [0.716, 1.367, 23.786], [9.811, 9.816, 18.038], [3.159, 4.865, 23.724], [9.778, 1.366, 22.258], [8.606, 3.226, 19.707], [5.967, 8.37, 23.786], [5.64, 3.115, 21.968], [1.888, 6.626, 16.658], [9.471, 1.347, 20.066], [1.936, 10.005, 17.594], [3.801, 6.856, 15.899], [3.117, 6.618, 21.77], [1.936, 4.953, 19.211], [5.643, 6.618, 21.972], [4.526, 1.365, 22.258], [0.718, 4.869, 23.784], [7.142, 2.497, 18.574], [8.366, 10.116, 21.775], [7.114, 10.116, 23.358], [9.776, 4.866, 22.259], [8.409, 8.366, 23.732], [4.05, 2.795, 16.406], [0.718, 8.363, 23.785], [3.065, 6.657, 19.616], [7.888, 3.079, 16.524], [9.756, 4.874, 20.114], [3.61, 1.107, 15.472], [1.961, 1.381, 19.649], [4.368, 4.975, 20.148], [8.365, 6.616, 21.776], [0.393, 6.615, 21.964], [5.966, 4.866, 23.783], [4.472, 1.413, 20.196], [2.197, 2.975, 17.473], [4.53, 4.866, 22.254], [5.965, 1.365, 23.785], [3.112, 3.112, 21.771], [3.157, 1.368, 23.734], [9.609, 3.06, 17.903], [8.362, 3.12, 21.774], [0.694, 1.183, 15.839], [5.645, 10.117, 21.965], [6.779, 9.561, 14.872], [7.266, 4.817, 19.855], [5.815, 7.098, 15.085], [7.861, 6.4, 16.276], [4.171, 8.406, 20.119], [3.806, 4.45, 15.265], [9.78, 6.72, 17.835], [6.884, 10.308, 18.747], [8.604, 2.184, 15.015], [0.527, 1.277, 17.987], [6.514, 4.659, 16.739], [5.742, 1.289, 18.852], [2.4, 10.192, 12.002], [0.653, 4.75, 17.025], [10.44, 1.978, 14.007], [10.161, 8.418, 13.53], [4.38, 0.239, 18.047], [3.643, 8.789, 15.658], [5.362, 10.369, 16.118], [0.619, 8.739, 15.506]]}, "structure_after_r2SCAN": {"cell_angstrom": [10.5, 10.5, 29.0], "elements": "O O O Si O O Si Si O O O O O O Si O O Si Si O O O Si O O Si Si Si Si O O O Si Si O O O O O O O O O Si O Si O O O O O O Si Si Si O Si O Si O Si O O Si O Si Si O O O O O O O Hf O O O Hf O O O Hf O O O O Hf Hf Hf O Hf Hf Hf O Hf Hf O Hf O Hf Hf O O O Hf Hf O O O O O Hf O O O Hf O O O Hf Hf O Hf O Hf Hf O O O O O O O O O Hf O O O O O O O O O O Eu O O O O O Eu O Ga Ga Eu Eu Eu O O Eu O", "tags": "00101011101100111000011000001111010101111000110011001100011111110000110021212221121112122211212111211121221221111212221222212111111222112222121211111111111111111111", "positions_angstrom": [[1.993, 1.491, 8.808], [4.124, 2.274, 7.411], [4.353, 10.359, 11.512], [9.264, 4.665, 5.887], [0.594, 8.48, 9.775], [5.684, 2.677, 5.38], [6.178, 10.07, 8.729], [4.156, 3.57, 11.27], [9.003, 10.024, 10.748], [8.797, 4.752, 7.442], [10.394, 6.79, 12.119], [0.628, 5.803, 9.645], [2.145, 7.383, 7.871], [10.11, 0.345, 8.564], [6.634, 5.082, 10.715], [2.259, 5.859, 11.501], [3.419, 3.388, 9.822], [0.971, 0.713, 7.801], [4.201, 2.12, 5.805], [4.209, 0.537, 5.443], [8.827, 8.846, 5.897], [5.117, 2.335, 11.596], [10.442, 9.971, 9.972], [0.707, 1.694, 6.518], [6.186, 9.282, 5.876], [2.077, 8.446, 6.639], [9.853, 7.606, 6.206], [4.667, 9.713, 6.264], [5.596, 0.852, 11.232], [6.484, 8.402, 12.5], [7.79, 4.334, 11.581], [6.672, 4.578, 9.169], [0.854, 7.152, 8.836], [9.098, 3.49, 11.113], [7.365, 2.613, 7.511], [5.145, 4.843, 11.264], [4.688, 10.034, 7.853], [4.402, 7.423, 11.307], [3.374, 6.335, 13.676], [2.272, 8.41, 12.439], [8.575, 7.515, 14.056], [10.065, 7.369, 7.833], [2.804, 2.816, 5.232], [7.881, 3.848, 8.428], [6.058, 0.886, 9.66], [8.581, 0.499, 12.007], [1.689, 9.894, 7.243], [1.978, 3.761, 7.509], [10.513, 4.177, 11.576], [6.903, 6.645, 10.716], [3.549, 8.567, 5.963], [7.71, 10.076, 7.9], [7.078, 8.168, 13.989], [3.025, 4.678, 13.952], [2.926, 2.761, 8.378], [8.186, 3.61, 5.214], [1.425, 3.113, 6.124], [6.112, 8.838, 9.783], [0.632, 5.694, 11.282], [9.488, 10.521, 13.233], [5.945, 7.889, 11.076], [1.058, 0.168, 10.912], [9.156, 2.049, 11.836], [3.106, 7.06, 12.18], [9.304, 6.249, 5.47], [7.235, 2.443, 5.888], [7.643, 9.903, 6.289], [7.726, 0.898, 5.598], [8.939, 3.285, 9.529], [3.262, 3.741, 12.636], [0.268, 4.088, 5.554], [0.856, 7.983, 5.655], [8.95, 5.045, 23.559], [9.522, 4.846, 15.861], [2.406, 3.292, 23.183], [1.945, 0.403, 13.423], [8.948, 1.546, 23.555], [0.935, 10.294, 21.798], [10.321, 8.543, 22.084], [5.117, 3.523, 18.132], [6.963, 0.576, 12.084], [0.933, 3.295, 21.796], [9.094, 6.643, 19.456], [2.274, 8.319, 19.121], [4.758, 6.648, 17.694], [3.658, 10.3, 21.6], [9.819, 8.446, 20.01], [2.407, 10.293, 23.185], [2.407, 6.792, 23.179], [7.658, 6.793, 23.187], [6.372, 2.228, 16.125], [3.523, 3.372, 19.391], [5.073, 8.545, 22.082], [3.605, 10.241, 19.309], [3.701, 8.545, 23.551], [9.09, 10.222, 19.453], [1.119, 8.44, 17.42], [7.539, 7.011, 18.247], [7.654, 3.293, 23.184], [1.603, 4.298, 14.574], [6.247, 5.348, 18.407], [2.467, 10.439, 15.318], [1.258, 1.544, 23.611], [10.298, 9.973, 17.91], [3.701, 5.043, 23.55], [10.321, 1.543, 22.084], [9.09, 3.398, 19.55], [6.51, 8.547, 23.612], [6.183, 3.292, 21.794], [2.331, 6.846, 16.547], [9.972, 1.514, 19.907], [2.424, 10.148, 17.448], [4.202, 7.03, 15.764], [3.659, 6.795, 21.596], [2.491, 5.118, 19.12], [6.185, 6.795, 21.797], [5.068, 1.543, 22.084], [1.26, 5.046, 23.609], [7.673, 2.572, 18.4], [8.909, 10.294, 21.6], [7.656, 10.294, 23.184], [10.319, 5.044, 22.084], [8.951, 8.543, 23.557], [4.489, 2.963, 16.284], [1.26, 8.541, 23.61], [3.564, 6.828, 19.474], [8.311, 3.251, 16.405], [10.251, 5.04, 19.956], [3.995, 1.3, 15.324], [2.537, 1.524, 19.534], [4.911, 5.179, 19.998], [8.907, 6.794, 21.601], [0.935, 6.793, 21.79], [6.509, 5.043, 23.608], [5.026, 1.623, 20.042], [2.709, 3.121, 17.386], [5.072, 5.043, 22.08], [6.507, 1.543, 23.61], [3.654, 3.289, 21.596], [3.7, 1.545, 23.559], [10.063, 3.271, 17.764], [8.905, 3.297, 21.6], [1.156, 1.378, 15.702], [6.187, 10.294, 21.791], [7.245, 9.557, 14.734], [7.777, 4.952, 19.631], [6.142, 7.163, 14.931], [8.342, 6.602, 16.122], [4.703, 8.574, 19.961], [4.159, 4.607, 15.16], [10.248, 6.888, 17.704], [7.391, 10.401, 18.62], [8.981, 2.261, 14.948], [1.009, 1.462, 17.896], [6.976, 4.85, 16.616], [6.273, 1.389, 18.71], [2.563, 10.192, 11.851], [1.095, 4.907, 16.873], [10.79, 2.111, 13.846], [10.512, 8.564, 13.423], [4.87, 0.398, 17.906], [4.052, 8.953, 15.465], [5.821, 10.56, 15.906], [1.009, 8.916, 15.431]]}, "run_times": ["melt and quench of 2 cells with the learned potential PET-MAD, 64 runs (164 atoms): 2,820 to 4,438 s each on 4 vCPUs (AMD EPYC, Intel Xeon).", "r²SCAN relaxation in VASP, 128 runs (164 atoms): 998 to 4,667 s each on 16 vCPUs (AMD EPYC, Intel Xeon).", "HSE06 single point in VASP, 4 runs (164 atoms): 1,735 to 1,908 s each on 16 vCPUs (AMD EPYC, Intel Xeon)."]}